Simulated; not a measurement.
{"formula": "Y2TiO5", "space_group": "Pnma", "property": "point defect", "of": {"defect": "interstitial O"}, "method": {"name": "HSE06 supercell at one k-point, with the atoms held where r²SCAN left them after a search in PBEsol, and corrected for its size", "program": "VASP 6.6.1, with our DFT code for the band gap and the permittivities, and pydefect 0.10.1 for the correction", "known_error": "This sort of defect wasn't checked systematically, but donors' levels deeper than 0.1 eV were 0.3 eV from measured ones on average, and anion vacancies' 0.5 eV."}, "notes": ["Charges from +2 to −2 were calculated, in a supercell of 96 atoms whose images lie 10.3 Å apart. There, at one mean-value k-point, away from Γ, VASP relaxed 17 defect structures with PBEsol, and then, with r²SCAN, the best at each charge that the defect held. A relaxation stops, often at its first step in the second functional, once it is predicted to gain under 4 meV more in the first or 8 meV in the second, and that gain is counted. One that runs out of steps may have up to 50 meV left. The size correction (after Kumagai and Oba) uses a static permittivity of 12.9 to 17.0 by axis.", "Each charge's spin was chosen in PBEsol, at a k-point that splits degenerate levels, so a higher one may be the true one. Only its likeliest places were calculated, so a lower one may have been missed. Only the nearest neighbours are listed, so longer bonds may be left out.", "The remaining notes are on the crystal's structure and ground state.", "In a wide-gap oxide of Ti, V, Nb, Ta, Mo or W, the gap in r²SCAN is typically 0 to 15% below the measured edge of absorption, by our tests."], "caution": "Some of these results are doubtful; see the notes after them.", "values": {"host_band_gap_eV": 5.19, "stable_charges": [1, 0, -2], "transition_levels": [{"charges": "+1/0", "above_valence_band_eV": 0.01, "below_conduction_band_eV": 5.17}, {"charges": "0/-2", "above_valence_band_eV": 2.63, "below_conduction_band_eV": 2.55}]}, "structure": {"cell": {"a": 10.34, "b": 3.687, "c": 11.242}, "sites": [["Y", "4c", 0.1158, 0.25, 0.2232], ["Y", "4c", 0.1363, 0.25, 0.5563], ["Ti", "4c", 0.1735, 0.25, 0.8809], ["O", "4c", 0.0063, 0.25, 0.846], ["O", "4c", 0.2248, 0.25, 0.0429], ["O", "4c", 0.256, 0.25, 0.7299], ["O", "4c", 0.2653, 0.25, 0.3836], ["O", "4c", 0.4944, 0.25, 0.1052]], "relaxed_in": "r²SCAN", "starting_structure": "a calculated one from the Materials Project"}, "ground_state": {"method": "r²SCAN", "program": "our DFT code", "energy_above_hull_meV_per_atom": 0, "magnetic_order": "none"}, "notes_on_the_results": {"notes": ["VASP then ran HSE06 on five of the defect's structures and on the perfect cell, with the atoms held. Those are the states that were stable in r²SCAN or might become so, and the hybrid hasn't tested any other charge. The valence-band top is the perfect cell's highest level, moved by r²SCAN's step from its k-point to the true top, and the gap of 5.2 eV is HSE06's by our DFT code.", "As the Fermi level rises through the gap, the defect's charge goes from +1 to 0, then −2. (+1/0) lies 0.01 eV above the valence-band top and 5.17 eV below the conduction-band bottom. (0/−2) lies 2.63 eV above the valence-band top and 2.55 eV below the conduction-band bottom. It takes more than one electron at once (negative U), and there the charge −1 lies 0.49 eV higher.", "Counting from the valence-band top, the study from r²SCAN's energies, in the same gap, has (+1/0) at 0.19 eV; (0/−2) at 2.46 eV.", "At a charge of −2, it has 2 Ti at 1.95 Å, 1 Y at 2.21 Å and 1 O at 2.35 Å. At a charge of 0, it has 1 O at 1.50 Å, and one O atom has moved 0.7 Å away from it. At a charge of +1, with one unpaired electron and 89% of the atoms' spin on four O, it has 1 O at 1.41 Å, and one O atom has moved 0.7 Å away from it.", "At a charge of +1, HSE06 leaves a force of 2.2 eV/Å, net of any in the perfect cell, on an atom, so that state might gain up to some tenths of an eV by relaxing.", "The level (+1/0) lies so near the valence-band top that the charge +1 may not be stable. In the study in r²SCAN, the last hole at a charge of +1 is bound hardly more deeply, if at all, than one that traps itself in the perfect crystal, which gains 0.65 eV with its self-interaction avoided. So it may belong or pass to the host, and that charge may not be stable. In such a compound of Ti, HSE06's gap may be too wide as well as too narrow, and the levels' depths err with it."]}, "run_times": {"this_property": ["Our DFT code, r²SCAN single point (32 atoms, 24 k-points): 18 s on 4 vCPUs (AMD EPYC).", "Our DFT code, HSE06 single point with band energies (32 atoms, 12 k-points, bands at 3 k-points): 1.8 min on 16 vCPUs (AMD EPYC).", "Our DFT code, r²SCAN single point with band energies (32 atoms, 48 k-points, bands at 4 k-points): 40 s on 4 vCPUs (AMD EPYC).", "Our DFT code, r²SCAN DFPT Γ-point phonons, permittivity and Born charges with their ground state (32 atoms, 24 k-points, further k-points of its own for the field's response): 83 s on 16 vCPUs (AMD EPYC).", "pydefect, finite-size charge corrections, 27 runs: 2 to 8 s each on 4 vCPUs, summing to 83 s.", "Its runs, timed or not, include those on the perfect crystal, and the semilocal search for the defect's structures."]}}